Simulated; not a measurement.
{"formula": "EuHgBr2", "space_group": "R-3m", "property": "magnetic ground state among collinear orders", "method": {"name": "r²SCAN+rVV10", "program": "dft", "known_error": "On compounds whose moments are Eu's in our tests, it told rightly whether a magnet has a net moment or is an antiferromagnet in 40 of 65, gave a net moment to 25 of the 51 antiferromagnets, and gave moments to all 6 that have no magnetic order. Its competing phases and elements may have used any of our builds. Put on one zero, their energies agreed within 0.13 meV per atom in nine of ten, but about one magnetic run in fifty ended in another state."}, "notes": ["The moments are spins alone, and a site's is that within a sphere whose radius is about 0.4 of its atom's shortest bond.", "The values with spin–orbit coupling rest on a further run, with no atom moved and the spins started along c. All the others leave it out.", "r²SCAN can make the volume of a compound of divalent Eu 5% too small.", "r²SCAN puts europium's filled 4f states too high, so the real gap may be much wider than r²SCAN's.", "With spin–orbit coupling a gap in r²SCAN+rVV10 is usually too narrow, so it needn't be nearer the real one than the gap without."], "caution": "Some of these results are doubtful; see the notes after them.", "values": {"magnetic_order": "ferromagnetic", "kind_of_order_is_decided_in_this_method": false, "net_moment_μB_per_formula_unit": 7.0, "magnetisation_T": 0.55, "site_moments_μB": {"Eu": 6.89}, "with_spin_orbit": {"sizes_of_spin_moments_μB": {"Eu": 6.86}, "net_spin_moment_μB_per_formula_unit": 6.98}, "without_it_on_the_same_k_points": {"sizes_of_spin_moments_μB": {"Eu": 6.89}, "net_spin_moment_μB_per_formula_unit": 7.0}, "list_of_orders": [{"order": "spins opposed in none of the Eu–Eu pairs at 4.38 Å and all at 9.31 Å", "energy_meV_per_magnetic_atom": 0.0}, {"order": "spins opposed in none of the Eu–Eu pairs at 4.38 Å and half at 9.31 Å", "energy_meV_per_magnetic_atom": 0.0}, {"order": "parallel spins", "energy_meV_per_magnetic_atom": 0}, {"order": "spins opposed in 1/3 of the Eu–Eu pairs at 4.38 Å and 1/6 at 9.31 Å", "energy_meV_per_magnetic_atom": 3.1}]}, "structure": {"cell": {"a": 4.382, "c": 26.883}, "sites": [["Eu", "3a", 0, 0, 0], ["Hg", "3b", 0, 0, 0.5], ["Br", "6c", 0, 0, 0.273]], "relaxed_in": "r²SCAN+rVV10", "starting_structure": "a calculated one from the Alexandria database"}, "ground_state": {"method": "r²SCAN+rVV10", "program": "dft", "energy_above_hull_meV_per_atom": 154}, "notes_on_the_results": {"notes": ["By their coarse meshes of k-points, the list's energies can be several meV off.", "The crystal's strongest bonds, judged by their lengths, formed layers before its relaxation, and now form a three-dimensional network.", "The magnetic order is undecided, since the lowest states are too close to rank with confidence. One of them has opposed spins and no net moment, and the values are for another.", "This is the lowest state found from nine collinear starts. The list's distances and energies, per Eu, are from rougher runs with fewer k-points, on the structure relaxed from parallel spins. With the two compared states relaxed and with the full k-points, the best other state lies within 0.1 meV per Eu of it. The list leaves out further states, from +5.9 up."]}}